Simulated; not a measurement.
{"subject": "A step of wet etching: the Si–O bond of Si(OH)₂–O in the ring Si(OH)₂O(Si(OH)₂O), attacked in water by water, helped by H₃PO₄, with 3 further water molecules", "context": "The cluster is a free molecule that stands for one site of strained SiO₂, with no lattice to hold it. The etchant is met in hot phosphoric acid. Clusters and etchants are crossed systematically, so this needn't be a workable etch, and one step's rate isn't a film's etch rate.", "cluster_smiles": "O[Si]1(O)O[Si:1](O)(O)[O:2]1", "etchant_smiles": "[OH2:3].OP(O)(O)=O", "numbered_atoms": "1 is the centre, 2 leaves it, and 3 or an atom like it attacks. Protons on N, O, S and halogens are free to move, so the names are of the starting forms.", "total_charge": 0, "method": {"search": "A learned potential (OrbMol-v2), with a correction for the solvent that we fitted to DFT, searched at random for the complexes, intermediates and saddles, with protons passing directly or by way of the other molecules. It kept only paths on which the named etchant breaks the named bond, though a water may bind the centre too, and which leave the cluster's other bonds whole. So an attack by another of the molecules, on another bond or on a capping group may be faster. Most of that search ran on a quicker network that we taught to copy the potential, which then refined the lowest. All structures are closed shells, so no path by way of radicals, or of the solid's own electrons and holes, was searched.", "structures_and_vibrations": "B3LYP-D4 in PySCF, in a C-PCM continuum of water with SMD's radii (but at least 2 Å for metals), then converged the lowest candidates, followed each saddle downhill to both its ends by relaxations in short steps, and gave the vibrations, by differences of its forces. Its basis is def2-SVP on H to F, and def2-TZVP on heavier atoms without the main groups' f functions, with diffuse functions on N, chalcogens and halogens. Every structure, vibration and energy here is from DFT or beyond. ", "energies": "Final energies are single points by PySCF, in the def2-TZVPD basis with density fitting, in SMD's continuum of water at 25 °C, with SMD18's radii for Br and I and at least 2 Å for each metal. Elements past Kr have def2's scalar-relativistic core potentials, and there is no other relativity, no spin–orbit coupling and no counterpoise correction. The second continuum is C-PCM, with 1.2 times the van der Waals radii (1.32 Å for H, and at least 2.4 Å for metals) and no surface tensions. The values in a vacuum are on the same structures. There most ions with two or more negative charges don't bind their last electrons, which only the basis holds in. CCSD(T) is a composite estimate of its basis limit in a vacuum, with ωB97M-V's solvation energy added: Hartree–Fock in quadruple zeta, MP2's correlation extrapolated from triple and quadruple zeta (both by PySCF), and Psi4's DLPNO-CCSD(T) less its local MP2 in triple zeta, with its normal cut-offs, but for a tight one on pairs and looser ones on triples. The bases are jun-cc-pV(n+d)Z for H, B to F and Al to Cl, cc-pwCVnZ for the d block, and aug-cc-pwCVnZ less its highest diffuse shell for the heavier p block, with core potentials from Cu on. The d block's outer cores and the heavier p block's d shells are correlated, and other cores are frozen. On 14 small reactions of ours, the local approximation was 0.014 eV (0.6% of their mean size) from canonical CCSD(T) on average, and at most 0.04 eV (3%), and bound every complex a little too weakly.", "charges_and_bond_orders": "Charges, Wiberg's bond orders (both in intrinsic atomic orbitals) and frontier levels are ωB97M-V's in SMD. Atoms are numbered by their lines in that point's own structure, and angles are in degrees.", "free_energies": "A free energy adds to each method's energy the zero-point and thermal terms of a rigid rotor and harmonic oscillator, with Grimme's free-rotor entropy for soft modes, at 1 mol/L. Each state is the lowest arrangement that was found for it, with no symmetry number or entropy of conformers, so values are for one bond. Changes of conformer and of hydrogen bonds, the moves of protons away from an intermediate's centre or within the reactants' and products' complexes, and a metal's uptake of water are all taken to be fast.", "barriers_and_rates": "The barrier is the largest rise in free energy along the path, from the separate reactants, their complex, or any intermediate that is reached before that rise's top. B3LYP-D4, with estimated thermal terms, judges which minima off the path are so reached. But where such a minimum seemed deep enough to raise the barrier, and its way in lay within about 30 kJ/mol of that top, ωB97M-V at 25 °C settles it for all methods. Every method's barrier is along the path that is lowest by ωB97M-V, which needn't be its own lowest. Rates are Eyring's, with no tunnelling or recrossing. The continuum is that of pure water at 25 °C at every temperature, which is a rough stand-in for a hot or concentrated bath, and its own entropy is counted in the energy. Bringing molecules together costs a gas's entropy here, so a barrier from the separate reactants probably grows too fast with temperature, by roughly 15 kJ/mol in 100 K, and these rates give no reliable activation energy."}, "known_errors": "These calculations missed their check against measurements, in every method. On 31 measured rates of molecules in water, ωB97M-V's barriers are 13 kJ/mol (17%) off on average, which is over a hundredfold in rate. It orders 49 of 53 clearly different pairs of molecules' rates rightly, but its differences are about as far off as the measured ones are large. Against 19 etch rates of Si, Ge and their compounds, each taken as one site's barrier, it's 27 kJ/mol (30%) off, and orders only 16 of 21 clear pairs rightly, so it doesn't predict selectivities. Its 22 activation energies are 30 kJ/mol (51%) too low on average. No molecule tested an oxidation, fluoride's attack on Si, or any bond of Si or Ge but Si–O, and nothing tested HfO₂, ZrO₂, a low-k film or any III–V compound but AlN. For Si–O bonds, ωB97M-V's barriers are 13 kJ/mol (19%) too high on average for four methylsiloxanes with H₃O⁺ and OH⁻, but 30 (30%) too low against six etch rates of silica. Water's own path also runs in such a bath, so a barrier above water's doesn't mean that this etchant slows the step. In our own tests, three new searches in place of the one, with an earlier and less thorough way of following them up, moved 102 barriers by 4 kJ/mol (6%) on average, 13 of them by over 10, and by at most 26. Converging and vibrating the structures again in a triple-zeta basis on every atom moved 21 smaller cases' barriers by 1.2 kJ/mol (1.4%) on average, and by at most 4. The forces leave out the grid's response. Adding it, on a finer grid, moved 34 structures' free energies by 0.3 kJ/mol on average (0.4% of a typical barrier), and by at most 3.", "separate_reactants": {"about": "The zero of every level is the cluster alone at 1 mol/L, and the etchant together with its waters at 1 mol/L, each in the continuum.", "cluster": {"centre": "Si5", "centre's_charge": 1.97, "centre's_neighbours": [{"atoms": "Si5–O8", "group": "O(Si), which leaves", "length_ang": 1.678, "bond_order": 0.66, "charge": -1.06, "hydrogen_bonds_accepted": 0}, {"atoms": "Si5–O4", "group": "O(Si)", "length_ang": 1.677, "bond_order": 0.66, "charge": -1.06, "hydrogen_bonds_accepted": 0, "angle_from_the_leaving_atom": 88}, {"atoms": "Si5–O6", "group": "OH", "length_ang": 1.614, "bond_order": 0.8, "charge": -0.89, "hydrogen_bonds_accepted": 0, "angle_from_the_leaving_atom": 116}, {"atoms": "Si5–O7", "group": "OH", "length_ang": 1.614, "bond_order": 0.8, "charge": -0.89, "hydrogen_bonds_accepted": 0, "angle_from_the_leaving_atom": 116}], "highest_filled_eV": -11.492, "lowest_empty_eV": 0.429}, "etchant_with_its_waters": {"molecules": "H₃PO₄ + 4 H₂O", "highest_filled_eV": -11.133}}, "mechanism": "associative: the centre takes a new group, and the bond breaks afterwards", "lowest_path_found": [{"point": "the reactants' complex", "molecules": "Si₂H₄O₆ + H₂PO₄⁻ + H₃O⁺ + 3 H₂O", "free_energy_at_25_C_kJ_per_mol": {"PBE0-D3(BJ)": 13.3, "r²SCAN-D4": 10.9, "LC-ωPBE-D3(BJ)": 22.4, "ωB97M-V in C-PCM": 28.7}, "energy_without_thermal_terms_by_ωB97M-V_kJ_per_mol": -51.4, "centre": "Si5", "centre's_charge": 1.94, "centre's_neighbours": [{"atoms": "Si5–O8", "group": "O(Si), which leaves", "length_ang": 1.691, "bond_order": 0.63, "charge": -1.03, "hydrogen_bonds_accepted": 1}, {"atoms": "Si5–O4", "group": "O(Si)", "length_ang": 1.67, "bond_order": 0.67, "charge": -1.05, "hydrogen_bonds_accepted": 0, "angle_from_the_leaving_atom": 88}, {"atoms": "Si5–O6", "group": "OH", "length_ang": 1.614, "bond_order": 0.81, "charge": -0.9, "hydrogen_bonds_accepted": 0, "angle_from_the_leaving_atom": 113}, {"atoms": "Si5–O7", "group": "OH", "length_ang": 1.609, "bond_order": 0.81, "charge": -0.89, "hydrogen_bonds_accepted": 1, "angle_from_the_leaving_atom": 115}]}, {"point": "saddle 1", "what": "Between the two ends of its descents, Si5–O9 forms.", "unstable_mode_per_cm": "63i", "that_mode_mostly_changes": ["Si5–O9"], "free_energy_at_25_C_kJ_per_mol": {"ωB97M-V": 32.9, "PBE0-D3(BJ)": 23.9, "r²SCAN-D4": 20.6, "LC-ωPBE-D3(BJ)": 31.3, "ωB97M-V in C-PCM": 35.8}, "energy_without_thermal_terms_by_ωB97M-V_kJ_per_mol": -42.8, "centre": "Si5", "centre's_charge": 1.94, "centre's_neighbours": [{"atoms": "Si5–O8", "group": "O(Si), which leaves", "length_ang": 1.693, "bond_order": 0.62, "charge": -1.02, "hydrogen_bonds_accepted": 1}, {"atoms": "Si5–O4", "group": "O(Si)", "length_ang": 1.67, "bond_order": 0.68, "charge": -1.04, "hydrogen_bonds_accepted": 0, "angle_from_the_leaving_atom": 88}, {"atoms": "Si5–O6", "group": "OH", "length_ang": 1.617, "bond_order": 0.8, "charge": -0.89, "hydrogen_bonds_accepted": 0, "angle_from_the_leaving_atom": 116}, {"atoms": "Si5–O7", "group": "OH", "length_ang": 1.619, "bond_order": 0.78, "charge": -0.88, "hydrogen_bonds_accepted": 1, "angle_from_the_leaving_atom": 114}, {"atoms": "Si5–O9", "group": "OH₂", "length_ang": 2.959, "bond_order": 0.05, "charge": -0.79, "hydrogen_bonds_accepted": 1, "angle_from_the_leaving_atom": 81}]}, {"point": "intermediate 1", "what": "an adduct", "molecules": "Si₂H₆O₇ + H₃PO₄ + 3 H₂O", "free_energy_at_25_C_kJ_per_mol": {"ωB97M-V": 9.7, "PBE0-D3(BJ)": 5.6, "r²SCAN-D4": 1.0, "LC-ωPBE-D3(BJ)": 8.1, "ωB97M-V in C-PCM": 13.6}, "energy_without_thermal_terms_by_ωB97M-V_kJ_per_mol": -69.7, "centre": "Si5", "centre's_charge": 1.88, "centre's_neighbours": [{"atoms": "Si5–O8", "group": "O(Si), which leaves", "length_ang": 1.714, "bond_order": 0.62, "charge": -1.02, "hydrogen_bonds_accepted": 1}, {"atoms": "Si5–O4", "group": "O(Si)", "length_ang": 1.787, "bond_order": 0.53, "charge": -1.07, "hydrogen_bonds_accepted": 0, "angle_from_the_leaving_atom": 83}, {"atoms": "Si5–O6", "group": "OH", "length_ang": 1.669, "bond_order": 0.69, "charge": -0.87, "hydrogen_bonds_accepted": 1, "angle_from_the_leaving_atom": 116}, {"atoms": "Si5–O7", "group": "OH", "length_ang": 1.654, "bond_order": 0.74, "charge": -0.91, "hydrogen_bonds_accepted": 0, "angle_from_the_leaving_atom": 125}, {"atoms": "Si5–O15", "group": "OH₂", "length_ang": 1.864, "bond_order": 0.42, "charge": -0.7, "hydrogen_bonds_accepted": 0, "angle_from_the_leaving_atom": 88}]}, {"point": "saddle 2", "what": "Between the two ends of its descents, H22 moves from O9 to O15.", "unstable_mode_per_cm": "519i", "that_mode_mostly_changes": ["O9–H22", "O15–H22"], "free_energy_at_25_C_kJ_per_mol": {"ωB97M-V": 22.9, "PBE0-D3(BJ)": 10.4, "r²SCAN-D4": 3.2, "LC-ωPBE-D3(BJ)": 14.2, "ωB97M-V in C-PCM": 31.8}, "energy_without_thermal_terms_by_ωB97M-V_kJ_per_mol": -52.8, "centre": "Si5", "centre's_charge": 1.88, "centre's_neighbours": [{"atoms": "Si5–O8", "group": "O(Si), which leaves", "length_ang": 1.728, "bond_order": 0.6, "charge": -1.02, "hydrogen_bonds_accepted": 1}, {"atoms": "Si5–O4", "group": "O(Si)", "length_ang": 1.825, "bond_order": 0.49, "charge": -1.04, "hydrogen_bonds_accepted": 1, "angle_from_the_leaving_atom": 82}, {"atoms": "Si5–O6", "group": "OH", "length_ang": 1.679, "bond_order": 0.67, "charge": -0.85, "hydrogen_bonds_accepted": 1, "angle_from_the_leaving_atom": 120}, {"atoms": "Si5–O7", "group": "OH", "length_ang": 1.657, "bond_order": 0.74, "charge": -0.91, "hydrogen_bonds_accepted": 0, "angle_from_the_leaving_atom": 120}, {"atoms": "Si5–O9", "group": "OH", "length_ang": 1.789, "bond_order": 0.5, "charge": -0.78, "hydrogen_bonds_accepted": 1, "angle_from_the_leaving_atom": 92}], "other_changing_bonds": [{"atoms": "O9–H22", "length_ang": 1.219, "bond_order": 0.41}, {"atoms": "O15–H22", "length_ang": 1.194, "bond_order": 0.43}]}, {"point": "intermediate 2", "what": "an adduct", "molecules": "Si₂H₅O₇⁻ + H₃PO₄ + H₃O⁺ + 2 H₂O", "free_energy_at_25_C_kJ_per_mol": {"ωB97M-V": 22.4, "PBE0-D3(BJ)": 13.0, "r²SCAN-D4": 6.8, "LC-ωPBE-D3(BJ)": 16.5, "ωB97M-V in C-PCM": 24.5}, "energy_without_thermal_terms_by_ωB97M-V_kJ_per_mol": -57.8, "centre": "Si5", "centre's_charge": 1.88, "centre's_neighbours": [{"atoms": "Si5–O8", "group": "O(Si), which leaves", "length_ang": 1.742, "bond_order": 0.58, "charge": -1.01, "hydrogen_bonds_accepted": 1}, {"atoms": "Si5–O4", "group": "O(Si)", "length_ang": 1.872, "bond_order": 0.45, "charge": -1.04, "hydrogen_bonds_accepted": 1, "angle_from_the_leaving_atom": 80}, {"atoms": "Si5–O6", "group": "OH", "length_ang": 1.689, "bond_order": 0.65, "charge": -0.84, "hydrogen_bonds_accepted": 1, "angle_from_the_leaving_atom": 120}, {"atoms": "Si5–O7", "group": "OH", "length_ang": 1.664, "bond_order": 0.73, "charge": -0.91, "hydrogen_bonds_accepted": 0, "angle_from_the_leaving_atom": 119}, {"atoms": "Si5–O9", "group": "OH", "length_ang": 1.725, "bond_order": 0.6, "charge": -0.89, "hydrogen_bonds_accepted": 1, "angle_from_the_leaving_atom": 94}]}, {"point": "saddle 3", "what": "Between the two ends of its descents, Si5–O8 breaks and H24 moves from O10 to O8.", "unstable_mode_per_cm": "197i", "that_mode_mostly_changes": ["O8–H24", "Si5–O8", "O10–H24"], "free_energy_at_25_C_kJ_per_mol": {"ωB97M-V": 15.5, "PBE0-D3(BJ)": 6.8, "r²SCAN-D4": 0.9, "LC-ωPBE-D3(BJ)": 11.5, "ωB97M-V in C-PCM": 15.3}, "energy_without_thermal_terms_by_ωB97M-V_kJ_per_mol": -53.9, "note": "By ωB97M-V, with the thermal terms, it lies under a neighbouring minimum, and so is no barrier from that side.", "centre": "Si5", "centre's_charge": 1.89, "centre's_neighbours": [{"atoms": "Si5–O8", "group": "O(Si), which leaves", "length_ang": 2.089, "bond_order": 0.31, "charge": -1.01, "hydrogen_bonds_accepted": 1}, {"atoms": "Si5–O4", "group": "O(Si)", "length_ang": 1.703, "bond_order": 0.62, "charge": -1.02, "hydrogen_bonds_accepted": 1, "angle_from_the_leaving_atom": 77}, {"atoms": "Si5–O6", "group": "OH", "length_ang": 1.65, "bond_order": 0.75, "charge": -0.9, "hydrogen_bonds_accepted": 0, "angle_from_the_leaving_atom": 87}, {"atoms": "Si5–O7", "group": "OH", "length_ang": 1.698, "bond_order": 0.64, "charge": -0.89, "hydrogen_bonds_accepted": 1, "angle_from_the_leaving_atom": 174}, {"atoms": "Si5–O17", "group": "OH", "length_ang": 1.67, "bond_order": 0.68, "charge": -0.86, "hydrogen_bonds_accepted": 1, "angle_from_the_leaving_atom": 87}], "other_changing_bonds": [{"atoms": "O8–H24", "length_ang": 1.372, "bond_order": 0.28}, {"atoms": "O10–H24", "length_ang": 1.089, "bond_order": 0.55}]}, {"point": "the products' complex", "molecules": "Si₂H₆O₇ + H₃PO₄ + 3 H₂O", "free_energy_at_25_C_kJ_per_mol": {"ωB97M-V": -72.5, "PBE0-D3(BJ)": -71.8, "r²SCAN-D4": -76.1, "LC-ωPBE-D3(BJ)": -69.6, "ωB97M-V in C-PCM": -74.1}, "energy_without_thermal_terms_by_ωB97M-V_kJ_per_mol": -148.4, "centre": "Si5", "centre's_charge": 1.95, "centre's_neighbours": [{"atoms": "Si5–O8", "group": "OH(Si), which leaves", "length_ang": 3.653, "bond_order": 0, "charge": -0.89, "hydrogen_bonds_accepted": 1}, {"atoms": "Si5–O4", "group": "O(Si)", "length_ang": 1.632, "bond_order": 0.7, "charge": -1.02, "hydrogen_bonds_accepted": 0}, {"atoms": "Si5–O6", "group": "OH", "length_ang": 1.649, "bond_order": 0.7, "charge": -0.89, "hydrogen_bonds_accepted": 1}, {"atoms": "Si5–O7", "group": "OH", "length_ang": 1.627, "bond_order": 0.77, "charge": -0.92, "hydrogen_bonds_accepted": 0}, {"atoms": "Si5–O15", "group": "OH", "length_ang": 1.624, "bond_order": 0.78, "charge": -0.91, "hydrogen_bonds_accepted": 0}]}], "barrier": {"at_25_C_kJ_per_mol": {"ωB97M-V": 32.9, "PBE0-D3(BJ)": 23.9, "r²SCAN-D4": 20.6, "LC-ωPBE-D3(BJ)": 31.3, "ωB97M-V in C-PCM": 35.8}, "range_over_the_methods_kJ_per_mol": 15.2, "that_range_as_percent_of_ωB97M-V's_barrier": 46, "by_ωB97M-V_it_runs": "from the separate reactants to saddle 1", "its_parts_by_ωB97M-V_kJ_per_mol": {"energy_in_a_vacuum": -125.4, "the_continuum": 82.5, "zero_point_energy": 13.3, "thermal_enthalpy": -5.6, "minus_T_times_entropy": 68.0}, "the_same_rise_by_the_structures'_B3LYP-D4_kJ_per_mol": 9.9}, "rates": [{"celsius": 25, "barrier_by_ωB97M-V_kJ_per_mol": 32.9, "log10_of_the_rate_per_second_with_1_mol_per_L_of_etchant": {"ωB97M-V": 7.0, "PBE0-D3(BJ)": 8.6, "r²SCAN-D4": 9.2, "LC-ωPBE-D3(BJ)": 7.3, "ωB97M-V in C-PCM": 6.5}, "log10_of_the_dilute_rate_constant_from_the_separate_reactants_by_ωB97M-V_L_per_mol_s": 7.0}, {"celsius": 80, "barrier_by_ωB97M-V_kJ_per_mol": 45.5, "log10_of_the_rate_per_second_with_1_mol_per_L_of_etchant": {"ωB97M-V": 6.1, "PBE0-D3(BJ)": 7.5, "r²SCAN-D4": 8.0, "LC-ωPBE-D3(BJ)": 6.4, "ωB97M-V in C-PCM": 5.7}}, {"celsius": 160, "barrier_by_ωB97M-V_kJ_per_mol": 63.9, "log10_of_the_rate_per_second_with_1_mol_per_L_of_etchant": {"ωB97M-V": 5.2, "PBE0-D3(BJ)": 6.3, "r²SCAN-D4": 6.7, "LC-ωPBE-D3(BJ)": 5.4, "ωB97M-V in C-PCM": 4.9}}], "net_reaction": {"about": "That bond's reaction with the neutral reagent, between separate molecules in the continuum with no explicit water, each at 1 mol/L but for water, which is pure. Against eight measured equilibria, ωB97M-V's net reactions are 28 kJ/mol (109%) too favourable for the four in which HF replaces a borate's OH, and 6 (47%) off on average for the rest.", "smiles": "O + O[Si]1(O)O[Si](O)(O)O1 >> O[Si](O)(O)O[Si](O)(O)O", "free_energy_at_25_C_kJ_per_mol": {"ωB97M-V": -75.8, "PBE0-D3(BJ)": -73.6, "r²SCAN-D4": -78.4, "LC-ωPBE-D3(BJ)": -73.1, "CCSD(T)": -76.7, "ωB97M-V in C-PCM": -78.4}, "energy_without_thermal_terms_by_ωB97M-V_kJ_per_mol": -105.1}, "other_saddles_or_held_points": {"about": "These are the structures' own B3LYP-D4 energies, with no thermal terms, above the reactants' complex. None is on the paths above.", "list": [{"between": ["the products' complex", "intermediate 1"], "is_a_saddle": true, "energy_kJ_per_mol": 11.3, "changing_bonds_ang": ["Si–O 1.86", "O–H 1.10", "O–H 1.19", "O–H 1.22", "O–H 1.36"]}, {"between": ["intermediate 2", "an adduct"], "is_a_saddle": true, "energy_kJ_per_mol": 20.1, "changing_bonds_ang": ["O–H 1.18", "O–H 1.23", "O–H 1.06", "O–H 1.46"]}, {"between": ["intermediate 1", "an adduct"], "is_a_saddle": true, "energy_kJ_per_mol": 27.0, "changing_bonds_ang": ["O–H 1.18", "O–H 1.23", "O–H 1.05", "O–H 1.47"]}]}, "starts_in_the_search": 9605, "series": ["Rings of O and Si(OH)₂, in which what changes is the ring's size", "Si(OH)₂–O in the ring Si(OH)₂O(Si(OH)₂O) with each etchant"], "structures_ang": {"the separate cluster": ["O 1.594 0.560 -1.748", "Si 0.501 0.804 -0.583", "O 0.276 2.393 -0.418", "O 0.780 -0.010 0.857", "Si -0.673 -0.838 0.728", "O -0.571 -2.446 0.640", "O -1.752 -0.583 1.901", "O -0.947 -0.028 -0.715", "H 1.903 -0.333 -1.968", "H 0.868 3.029 -0.848", "H 0.028 -2.868 0.005", "H -2.009 0.319 2.148"], "the reactants' complex": ["O 0.002 -0.153 -2.843", "Si -0.812 0.995 -2.073", "O -1.130 2.194 -3.106", "O -2.152 0.528 -1.175", "Si -1.481 1.084 0.250", "O -2.225 2.370 0.883", "O -1.286 -0.092 1.331", "O -0.088 1.484 -0.622", "O -2.423 3.949 -1.388", "O 1.221 -1.636 -1.022", "P 2.364 -1.098 -0.174", "O 3.770 -1.507 -0.808", "O 2.385 0.489 -0.272", "O 2.395 -1.559 1.254", "O 0.737 -0.130 2.887", "O -0.750 -2.509 0.308", "O 0.779 -3.605 2.008", "H 0.503 -0.788 -2.253", "H -1.634 2.937 -2.692", "H -2.388 3.087 0.222", "H -0.511 -0.082 2.008", "H -3.337 4.170 -1.632", "H -1.969 4.805 -1.322", "H 0.026 -2.186 -0.304", "H 3.875 -1.274 -1.747", "H 1.488 0.916 -0.332", "H 0.587 -0.631 3.704", "H 1.389 -0.661 2.361", "H -1.090 -1.666 0.726", "H -0.252 -3.022 1.059", "H 1.475 -2.921 1.827", "H 0.531 -3.487 2.938"], "saddle 1": ["O -0.028 0.123 -3.162", "Si -0.930 1.277 -2.505", "O -1.083 2.432 -3.624", "O -2.373 0.840 -1.773", "Si -1.828 1.280 -0.257", "O -2.731 2.481 0.339", "O -1.698 -0.032 0.682", "O -0.371 1.749 -0.980", "O -0.550 2.586 2.071", "O 1.207 -1.290 -1.300", "P 2.151 -0.722 -0.251", "O 3.668 -0.990 -0.661", "O 2.056 0.864 -0.266", "O 1.992 -1.268 1.139", "O 0.059 -0.067 2.602", "O -0.904 -2.338 -0.375", "O 0.347 -3.384 1.574", "H 0.483 -0.458 -2.528", "H -1.724 3.150 -3.500", "H -2.360 2.836 1.171", "H -1.086 -0.053 1.487", "H -0.176 1.750 2.422", "H 0.209 3.074 1.717", "H -0.056 -1.949 -0.829", "H 3.907 -0.689 -1.555", "H 1.157 1.235 -0.483", "H -0.125 -0.573 3.407", "H 0.819 -0.515 2.147", "H -1.347 -1.529 0.016", "H -0.509 -2.863 0.425", "H 1.072 -2.714 1.476", "H 0.750 -4.243 1.374"], "intermediate 1": ["O -2.572 2.668 1.603", "Si -1.711 1.342 1.217", "O -0.647 1.209 2.427", "O -2.552 0.012 0.773", "Si -1.788 -0.060 -0.840", "O -0.944 -1.479 -0.600", "O -3.197 -0.123 -1.705", "O -1.011 1.372 -0.308", "O 1.512 2.209 -0.641", "O 1.085 -0.819 2.101", "P 2.137 -0.844 1.047", "O 1.623 -1.407 -0.327", "O 3.307 -1.793 1.516", "O 2.833 0.522 0.766", "O -0.939 0.183 -2.482", "O 1.606 0.303 -2.625", "O -1.019 -2.608 1.842", "H -3.321 2.918 1.041", "H 0.022 0.479 2.352", "H -1.137 -1.945 0.259", "H -3.989 -0.206 -1.154", "H 4.066 -1.872 0.912", "H 1.629 3.152 -0.451", "H 0.546 2.003 -0.531", "H 0.610 -1.451 -0.457", "H 1.766 1.131 -2.122", "H -1.261 -0.369 -3.213", "H 0.093 0.221 -2.546", "H 2.303 1.221 0.232", "H 1.880 -0.394 -1.997", "H -0.691 -3.520 1.848", "H -0.237 -2.053 2.065"], "saddle 2": ["O 0.378 0.319 -2.664", "Si -0.639 1.214 -1.784", "O -1.034 2.451 -2.766", "O -1.893 0.479 -1.029", "Si -1.328 0.974 0.635", "O -1.282 -0.626 1.140", "O -2.660 1.907 0.953", "O -0.024 1.637 -0.285", "O -0.575 1.486 2.174", "O 1.769 -1.291 -1.055", "P 2.616 -0.685 0.051", "O 4.165 -0.936 -0.239", "O 2.512 0.901 -0.006", "O 2.349 -1.202 1.434", "O 1.324 0.379 3.167", "O -2.211 -1.992 -2.081", "O -0.368 -2.499 -0.383", "H 0.941 -0.326 -2.155", "H -1.745 3.052 -2.499", "H -1.067 -0.780 2.073", "H -3.314 1.917 0.239", "H 0.388 0.929 2.670", "H -0.493 2.443 2.310", "H 0.522 -2.084 -0.699", "H 4.450 -0.720 -1.144", "H 1.576 1.252 -0.044", "H 1.737 -0.272 2.492", "H 1.017 -0.150 3.923", "H -3.044 -2.442 -1.869", "H -2.290 -1.077 -1.703", "H -0.724 -1.826 0.290", "H -1.054 -2.431 -1.145"], "intermediate 2": ["O 0.368 0.299 -2.695", "Si -0.664 1.195 -1.825", "O -1.065 2.408 -2.837", "O -1.902 0.463 -1.059", "Si -1.335 1.028 0.634", "O -1.295 -0.585 1.135", "O -2.715 1.933 0.849", "O -0.041 1.662 -0.345", "O -0.616 1.546 2.114", "O 1.797 -1.255 -1.001", "P 2.610 -0.598 0.076", "O 4.163 -0.792 -0.145", "O 2.400 0.954 0.137", "O 2.372 -1.205 1.476", "O 1.418 0.271 3.245", "O -2.225 -2.006 -2.051", "O -0.403 -2.468 -0.337", "H 0.930 -0.333 -2.183", "H -1.788 3.002 -2.585", "H -1.028 -0.707 2.059", "H -3.341 1.868 0.113", "H 0.644 0.768 2.847", "H -0.505 2.503 2.206", "H 0.479 -2.086 -0.658", "H 4.474 -0.618 -1.052", "H 1.452 1.289 -0.013", "H 1.968 -0.584 2.233", "H 1.050 -0.250 3.977", "H -3.060 -2.445 -1.830", "H -2.296 -1.079 -1.694", "H -0.758 -1.759 0.316", "H -1.088 -2.419 -1.108"], "saddle 3": ["O 1.019 -2.354 -2.779", "Si 0.727 -1.180 -1.686", "O 2.198 -0.615 -1.317", "O -0.156 -1.754 -0.384", "Si -1.607 -0.873 -0.520", "O -2.672 -1.283 -1.712", "O -2.446 -1.594 0.769", "O -0.409 -0.071 -2.032", "O -1.291 -1.411 3.229", "O 0.348 2.253 -2.275", "P 0.937 2.748 -0.929", "O -0.243 2.866 0.105", "O 1.443 4.226 -1.144", "O 2.073 1.922 -0.416", "O 1.981 0.778 2.060", "O 0.946 -1.536 2.023", "O -1.631 0.655 0.151", "H 0.284 -2.917 -3.066", "H 2.243 0.309 -0.958", "H -2.410 -0.990 -2.598", "H -2.754 -2.500 0.623", "H -1.830 -1.516 2.402", "H -1.503 -2.178 3.783", "H -0.037 1.236 -2.225", "H -0.807 2.028 0.140", "H 0.781 4.860 -1.473", "H 2.897 0.754 2.376", "H 2.018 1.215 1.171", "H 1.384 -0.591 2.023", "H 0.099 -1.498 2.615", "H 0.596 -1.699 1.096", "H -2.180 0.708 0.950"], "the products' complex": ["O -0.748 -1.489 -2.327", "Si -1.065 -1.091 -0.794", "O -2.577 -1.560 -0.375", "O -1.050 0.514 -0.558", "Si -0.666 1.780 0.399", "O 0.359 1.264 1.584", "O -2.035 2.410 1.013", "O 0.064 -1.793 0.183", "O 1.353 -0.181 -3.452", "O 2.126 1.051 -1.253", "P 3.131 0.252 -0.329", "O 2.902 0.906 1.081", "O 2.631 -1.244 -0.302", "O 4.552 0.300 -0.725", "O 0.078 2.957 -0.436", "O -0.658 -0.958 2.702", "O -3.156 0.007 1.953", "H 0.017 -1.062 -2.788", "H -2.819 -2.499 -0.395", "H 0.067 0.484 2.127", "H -2.632 1.728 1.399", "H 1.091 0.415 -4.173", "H -0.438 -1.306 3.580", "H 1.869 0.607 -2.119", "H -3.241 -0.579 1.173", "H 1.667 -1.418 -0.091", "H 1.935 1.056 1.327", "H 0.905 2.677 -0.870", "H -0.093 -1.670 1.152", "H -1.619 -0.740 2.709", "H 2.045 -0.751 -3.827", "H -3.996 -0.068 2.431"]}, "run_times": ["search by a learned potential (OrbMol-v2) plus a model of solvation (32 atoms): 828 s on 32 vCPUs (AMD EPYC).", "convergence of saddles, with the descents to their ends, by B3LYP-D4 in C-PCM water, in PySCF, 6 runs (32 atoms): 610 to 1,426 s each on 16 vCPUs (AMD EPYC, Intel Xeon).", "relaxation of the lowest candidates by B3LYP-D4 in C-PCM water, in PySCF, 7 runs (32 atoms): 59 to 955 s each on 16 vCPUs (AMD EPYC, Intel Xeon).", "vibrations by B3LYP-D4 in C-PCM water, in PySCF, 8 runs (32 atoms): 1,069 to 2,621 s each on 32 vCPUs (AMD EPYC, Intel Xeon).", "def2-TZVPD single points in PySCF, in four functionals in SMD water, and in ωB97M-V also in C-PCM and a vacuum, 11 runs (32 atoms): 1,035 to 1,816 s each on 8 vCPUs (AMD EPYC, Intel Xeon).", "search by a learned potential (OrbMol-v2) plus a model of solvation, 4 runs (12 to 20 atoms): 83 to 636 s each on 16 vCPUs (AMD EPYC, Intel Xeon).", "relaxation of the lowest candidates by B3LYP-D4 in C-PCM water, in PySCF, 2 runs (3 to 12 atoms): 17 to 183 s each on 4 vCPUs (AMD EPYC, Intel Xeon).", "vibrations by B3LYP-D4 in C-PCM water, in PySCF, 4 runs (12 to 20 atoms): 85 to 352 s each on 16 vCPUs (AMD EPYC, Intel Xeon).", "relaxation of the lowest candidates by B3LYP-D4 in C-PCM water, in PySCF, 3 runs (15 to 20 atoms): 146 to 308 s each on 8 vCPUs (AMD EPYC, Intel Xeon).", "def2-TZVPD single points in PySCF, in four functionals in SMD water, and in ωB97M-V also in C-PCM and a vacuum, 5 runs (3 to 20 atoms): 18 to 464 s each on 4 vCPUs (AMD EPYC, Intel Xeon).", "search by a learned potential (OrbMol-v2) plus a model of solvation (3 atoms): 10 s on 4 vCPUs (AMD EPYC).", "vibrations by B3LYP-D4 in C-PCM water, in PySCF (3 atoms): 7 s on 4 vCPUs (AMD EPYC)."]}